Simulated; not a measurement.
{"formula": "CsTbCdSe3", "space_group": "Cmcm", "property": "relaxed structure and ground state", "method": {"name": "vdW-DF-cx", "program": "VASP 6.6.1", "in_general": "The crystal is relaxed with density functional theory in VASP, a plane-wave PAW code, using vdW-DF-cx, a nonlocal van der Waals functional, with spin. DFT starts from a learned potential's guess (PET-MAD or PET-OMat) where that lies near the starting structure, and from the starting structure too where the guess goes far. A few collinear magnetic orders are tried wherever a moment survives, and the relaxation keeps the starting symmetry unless such an order lowers it. All this is at 0 K, for perfectly ordered crystals, without zero-point energy, spin–orbit coupling or a Hubbard U. VASP gives the energies, forces and stresses, and our own optimiser moves the atoms and the cell, with the stress corrected for the finite cutoff.", "caveats": ["Holding 4f in the core can leave false steps in formation energy against La and Lu, which keep it in the valence. We haven't measured them in vdW-DF-cx. A frozen 4f shell overstates the lanthanides' contraction. In our r²SCAN tests against measured cells, insulators' volumes were typically 2% too large with Pr or Nd and 1 to 2% too small with Dy to Tm, against 0.5% too large with Y, La or Lu.", "Our PAW files hold the 4f electrons of Tb in the core, as those of a trivalent ion, so its 4f moments and levels are left out unless a method treats that shell by name."]}, "notes": ["Tb is calculated as trivalent, with its 4f electrons held in the core, so their moment and levels are left out.", "Holding 4f in the core can leave false steps in formation energy against La and Lu, which keep it in the valence. We haven't measured them in vdW-DF-cx. A frozen 4f shell overstates the lanthanides' contraction. In our r²SCAN tests against measured cells, insulators' volumes were typically 2% too large with Pr or Nd and 1 to 2% too small with Dy to Tm, against 0.5% too large with Y, La or Lu."], "values": {"volume_Å3_per_atom": 30.65, "density_g_per_cm3": 5.79, "formation_energy_eV_per_atom": -1.393, "band_gap_eV": 2.07, "least_direct_gap_eV": 2.07, "magnetic_order_without_4f_moments": "none"}, "structure": {"cell": {"a": 4.233, "b": 15.783, "c": 11.012}, "sites": [["Cs", "4c", 0, 0.2551, 0.25], ["Tb", "4a", 0, 0, 0], ["Cd", "4c", 0, 0.5412, 0.25], ["Se", "4c", 0, 0.9377, 0.25], ["Se", "8f", 0, 0.378, 0.5443]], "relaxed_in": "vdW-DF-cx", "starting_structure": "a measured one from the Crystallography Open Database", "before_relaxation": {"space_group": "Cmcm", "cell": {"a": 4.261, "b": 15.832, "c": 11.11}, "sites": [["Cs", "4c", 0, 0.2574, 0.25], ["Tb", "4a", 0, 0, 0], ["Cd", "4c", 0, 0.5416, 0.25], ["Se", "4c", 0, 0.9402, 0.25], ["Se", "8f", 0, 0.3793, 0.546]]}}, "measured": ["Measured at 153 K: a = 4.261 Å, b = 15.832 Å and c = 11.110 Å (Mitchell et al., Inorganic Chemistry, 2003; COD 4313793). The relaxed volume is 1.8% smaller. In the measured cell, the relaxed fractional coordinates put every atom within 0.04 Å of its measured place."], "notes_on_the_results": {"notes": ["Relaxed CsTbCdSe₃: space group Cmcm, 12 atoms in the primitive cell, 30.65 Å³ per atom, 5.79 g/cm³", "Neighbours: Cs has 8 Se (2 at 3.58, 4 at 3.75 and 2 at 3.78 Å). Tb has 6 Se (4 at 2.90 and 2 at 2.92 Å) [TbSe₆ octahedron, angles 86 to 94°]. Cd has 4 Se (2 at 2.60 and 2 at 2.67 Å) [CdSe₄ tetrahedron, angles 105 to 121°]. Se1 has 2 Cd at 2.67 Å, 2 Tb at 2.92 Å and 2 Cs at 3.58 Å. Se2 has 1 Cd at 2.60 Å, 2 Tb at 2.90 Å and 3 Cs (2 at 3.75 and 1 at 3.78 Å). The shortest Tb–Cd distance is 3.53 Å and Cs–Cd 3.98 Å.", "Formation energy: −1.393 eV per atom, from bcc Cs (space group Im-3m), hcp Tb (space group P6_3/mmc), hcp Cd (space group P6_3/mmc) and trigonal Se (space group P3_121).", "Magnetism: no moments survive from a start with parallel spins. Tb's 4f moment is left out, since its 4f electrons are held in the core.", "Band gap (vdW-DF-cx): 2.07 eV, direct, at Γ."]}, "run_times": {"this_calculation": ["VASP, vdW-DF-cx single point, 2 runs (12 atoms): 67 s (81 k-points) and 83 s (20 k-points, spin-polarised, light settings) on 16 vCPUs (AMD EPYC).", "The learned potential PET-OMat, finite-difference Hessian to precondition DFT's relaxation (12 atoms): 8 s on 4 vCPUs (AMD EPYC).", "VASP, vdW-DF-cx relaxation (12 atoms, 20 k-points, 4 steps): 7.3 min on 16 vCPUs (AMD EPYC).", "VASP, vdW-DF-cx single point with band energies (12 atoms, 24 k-points, bands at 53 k-points): 2.0 min on 16 vCPUs (AMD EPYC).", "Together these used 3.2 vCPU-hours."]}}